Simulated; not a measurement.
{"formula": "Zr3CN2", "space_group": "Immm", "property": "optical response and colour of a metal", "method": {"name": "r²SCAN", "program": "dft", "known_error": "In our tests on 21 metals, its reflectance near 633 nm missed the measured one by 4 percentage points in the median, but by 19 to 28 in copper, TiN and AuAl₂, and in an earlier test by 38 in VN."}, "notes": ["The spectrum is that of independent particles, without local fields or spin–orbit coupling. The free electrons' damping isn't calculated, but taken as 0.1 eV. The transitions between bands are smeared by 0.1 eV, and their lifetimes, which would smooth peaks and dips, are left out.", "A reflectance is a flat surface's at normal incidence, and the colour is that of its mirror reflection in daylight. They and ε are means over polarisations. The film is free-standing and has that mean ε, and the sunlight is AM1.5G. The sphere is far smaller than the wavelength, and a value for a range is a mean over photon energy. The dip is the lowest clear local minimum from 390 to 750 nm, and its place is only rough.", "The lowest plasmon is taken as the first energy at which ε₁ rises through zero with an ε₂ under 2, or under 5 if that zero is sharp. The strongest peak of energy loss can lie far higher. Over 8 eV ε₁ often grazes zero, so the plasmon can be many eV wide, and another zero could have counted. Its energy hasn't been tested against measurement."], "values": {"unscreened_plasma_energy_of_free_electrons_eV": 6.8, "least_unscreened_plasma_energy_over_polarisations_eV": 5.92, "polarisation_of_plasmon_and_onset": "along b", "lowest_plasmon_eV": 15.55, "interband_onset_eV": null, "reflectance_percent": {"450 nm": 13, "550 nm": 48, "633 nm": 77, "650 nm": 80}, "permittivity_at_633_nm": {"ε1": -5.9, "ε2": 2.4}, "dip_in_reflectance": {"wavelength_nm": 460, "reflectance_percent": 13}, "interband_ε2": {"0.5 eV": 44, "0.75 eV": 11, "1 eV": 12, "1.25 eV": 4.5, "1.5 eV": 2.2, "2 eV": 1.8, "3 eV": 2.5, "5 eV": 8.9}, "plasmonic_quality_−ε1/ε2_at_633_nm": 2.4, "colour_CIELAB": {"L*": 75, "a*": 16, "b*": 53, "C*": 55}, "sunlight_absorbed_by_an_opaque_piece_percent": 31, "daylight_through_a_10_nm_film_percent": 75, "width_of_hyperbolic_range_eV": 0.0, "absorption_of_a_small_sphere_in_water_um2_per_um3": {"400 to 700 nm": 39, "700 to 1350 nm": 2.8}, "mean_interband_ε2_from_800_to_2500_nm": 11}, "structure": {"cell": {"a": 3.273, "b": 4.622, "c": 9.837}, "sites": [["Zr", "2a", 0, 0, 0], ["Zr", "4i", 0, 0, 0.3359], ["C", "2d", 0.5, 0, 0.5], ["N", "4j", 0.5, 0, 0.1656]], "relaxed_in": "r²SCAN", "starting_structure": "a calculated one from the Alexandria database"}, "ground_state": {"method": "r²SCAN", "program": "dft", "energy_above_hull_meV_per_atom": 0, "magnetic_order": "none"}, "notes_on_the_results": {"notes": ["The free electrons' plasma energy is 6.80 eV (6.9 along a, 7.5 along b and 5.9 along c). The plasmon is given for light polarised along b, where the crystal conducts best. That polarisation's ε₁ first rises through zero at 2.44 eV, but with an ε₂ of 2.2 that is too damped to count as a plasmon. With such a loss a zero counts only if its width is under a fifth of its energy, and this one's width is 0.50 eV. The lowest zero that is sharp, or has little loss, is the plasmon at 15.55 eV.", "Up to 8 eV, the mean ε₂ of the transitions between bands has a local peak of 9.6 at 5.8 eV. For light polarised along b, the ε₂ of the transitions between bands is already over 1 at 0.3 eV, the lowest energy that is looked at, so no onset is given. But it falls under 1 higher up. Counting only energies below 5 eV, it stays there longest from 1.10 eV, and that stretch ends at 1.92 eV. A clear window, in which it stays under 1 just above the plasmon, is looked for only where the plasmon lies under 5 eV.", "At 633 nm, depending on the polarisation, it reflects 78% along a, 80% along b and 73% along c, a contrast of 7 points.", "Between 0.5 and 5 eV, a small sphere of it in water absorbs with its most prominent peak at 2.13 eV, where its cross-section for each volume is 99 μm² per μm³ and ε is −3.1 + 2.0i for the polarisation that absorbs most. The sphere's plasmon needs ε₁ near −3.5 and a small ε₂."]}, "run_times": {"this_property": ["r²SCAN single point with independent-particle optics (6 atoms, 960 k-points, 40 empty bands): 12 min on 4 vCPUs (AMD EPYC)."]}}